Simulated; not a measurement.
{"film": "amorphous Ga–Zn oxide (Ga:Zn = 2:1)", "defect": "one H in an oxygen vacancy", "method": "Plane-wave PAW DFT in VASP 6.6.1, with the potentials In_d, Ga_d_GW, Zn, O and H, at 450 eV, in a periodic amorphous cell of about 72 metal atoms, made self-consistent at the one k-point (¼, ¼, ¼). Each run begins with a rough one in PBEsol, which in a charged cell gives a BRMIX warning, as it starts from neutral atoms. Every run is a single point at a structure that r²SCAN relaxed in our DFT code, in a cell that a learned potential had quenched. A defect's structure is a minimum from a search about one site. It needn't be the lowest there, nor its charge the stable one. The cell has one defect for about 100 O, and a uniform background cancels any charge. Its O are matched to the perfect film's by the least movement, which also names any vacant site, and a distance from the defect is from the nearest of that site and its H. r²SCAN and LAK are meta-GGAs, and HSE06 is a screened hybrid. A shift is a core electron's binding energy, as XPS sees it, less its element's mean in the perfect cell. An initial-state shift has no hole, and is that of the depth of r²SCAN's 1s level, for the metals too. A shift with the hole comes from the cost in total energy of taking an electron from one atom's O 1s, In 3d, Ga 2p or Zn 2p shell and out of the cell, while the valence electrons relax, without spin, and the atoms and the other core electrons are held. That cost less the 1s level's depth is set against its mean over eight O, or two atoms of that metal, drawn at random from the perfect cell, and the difference is added to the initial-state shift. A defect's cell is aligned with the perfect one on the levels of the half of the atoms that lie furthest from the defect. The atoms described are any hydroxyl's O, the nearest metal to any H on metal and, where electrons are trapped, the nearby metal or pair of metals whose spheres gain most s electrons in r²SCAN. Beside an H, those must also match the metals that hold the electrons in our DFT code. If that leaves no O or no metal, the most changed one is added, which is that within 4 Å whose 1s level the defect moves most, up or down. In, Ga and Zn count as bonded to O within 2.65, 2.35 and 2.5 Å, and to H within 2.45, 2.2 and 2.25, and H to O within 1.3.", "film's_making": "The film is modelled by 8 cubic, periodic and stoichiometric cells of 168 atoms, with no surface and no hydrogen of their own. A learned potential cooled each from a melt, at 10 K/ps from 1,900 to 700 K, at no pressure. r²SCAN relaxed the cells to zero pressure, though a cube keeps a shear stress of about 1 GPa, and aged them: it put a vacancy (neutral, and +2) or a proton at each O, or a hydride beside each metal atom, relaxed, undid that and relaxed again, and kept any form that was over 0.04 eV lower with no O–O or metal–metal bond. A wider search can still find lower ones. A sputtered or ALD film isn't made so, and its structure may differ.", "known_errors": "An initial-state shift can have the wrong sign beside a defect: in our first 450 or so defects, r²SCAN's hole added 0.4 to 1.0 eV at a hydroxyl, and took 0.3 to 1.0 eV from a metal with trapped electrons, 0.2 ± 0.1 from a hydride's metal and 0.1 ± 0.2 from an O beside a vacancy. Beside a charged defect that was alone, with no free carriers, the shifts would be roughly 0.2 eV higher for each positive charge and lower for each negative one, which can be 100% of them, and that isn't added. The few drawn atoms leave the zero of the shifts with a hole unsure by about 0.04 eV, or 8% of a shift of 0.5 eV. In five defects' cells, a cutoff of 600 eV or four k-points moved r²SCAN's shifts by at most 0.01 eV, or 2% of their mean size. Between gases, such shifts were within about 5% of those of PySCF with all electrons, though each metal had only two or three gases. No larger cell was tried, and no second code has repeated a film.", "lab_check": "Against hydroxyls' measured O 1s shifts in eight crystalline hydroxides and oxyhydroxides, r²SCAN's were 14% (0.16 eV) off on average, mostly too small, which passes our bar of 25%. LAK's and HSE06's were 12% off. In amorphous InGaZnO₄, ZnGa₂O₄ and ZnAl₂O₄, seven separations of O 1s from a metal's line, less the same in that metal's own oxide, were 92% (0.23 eV) off in r²SCAN, which misses that bar, though the sources themselves scatter by 0.1 to 0.3 eV. The shifts of metal–metal bonds in GaSe and InSe had the right sign and were 33% too small, but are too few for a test. No shift at a vacancy or a hydride was checked.", "series": "XPS shifts: single H atoms in oxygen vacancies in amorphous Ga–Zn oxide (Ga:Zn = 2:1)", "cell": {"name": "cell 5, site 164", "atoms_with_no_defect": "Ga48 Zn24 O96", "side_Å": 12.79, "film's_density_g/cm³": 5.08}, "charge": "+1", "hydrogen_is": "H on metal", "metals_about_the_vacant_site_in_the_perfect_film": "Ga2Zn", "atoms_within_4_Å_of_the_defect_or_described_below,_by_their_numbers_in_this_cell,_xyz_in_Å": "the vacant site: 0.18 -0.09 -0.08; H 167: 0.00 0.00 0.00; Ga 15: -0.47 1.31 -0.77; Zn 70: -1.13 -1.42 0.61; O 127: 0.64 -2.38 0.64; Ga 21: 2.12 -1.31 0.97; O 150: 2.47 0.48 1.05; O 93: -2.43 -0.76 -1.03; O 85: 0.62 2.70 -0.31; O 125: -2.10 1.88 -0.06; O 72: 0.05 -1.73 -2.43; Zn 52: 1.38 2.09 1.40; O 130: -0.82 1.04 -2.56; O 136: -2.26 -0.15 1.82; Ga 46: -1.46 -0.70 -2.62; O 117: 0.33 1.02 2.90; Ga 44: -3.27 0.41 0.23; Zn 57: 0.37 -3.29 -1.24; Ga 42: -1.53 1.07 3.02; O 116: 3.34 -1.89 -0.30; O 157: -2.57 -2.73 0.90; O 110: 3.27 1.44 -1.83; Zn 60: 3.93 -0.34 -1.37; O 144: 2.55 -1.36 2.85", "about_this_form": ["The film doesn't go back once this defect is undone, so its changes include a lasting rearrangement."], "atoms": [{"line": "O 1s of atom 144", "is": "the most changed O within 4 Å", "neighbours_(and_how_many_O_each_metal_has)": "Ga at 1.86 Å (4 O), Ga at 1.87 Å (4 O), Ga at 1.92 Å (4 O)", "from_the_defect_Å": 3.98, "in_the_perfect_film": "Ga at 1.82 Å (4 O), Ga at 1.97 Å (5 O), Ga at 2.11 Å (5 O), Ga at 2.24 Å (5 O)", "moved_from_there_Å": 1.22, "initial-state_shift_in_r²SCAN_eV": 0.39, "of_which_the_change_from_the_perfect_film_eV": 0.74, "shift_with_the_hole_eV": {"r²SCAN": 0.43, "LAK": 0.44, "HSE06": 0.47}}, {"line": "Ga 2p of atom 15", "is": "the nearest metal to an H on metal", "neighbours": "O at 1.83, 1.84 and 1.87 Å; H at 1.59 Å; nearest metal Ga at 2.90 Å", "from_the_defect_Å": 1.59, "in_the_perfect_film": "O at 1.81, 1.82, 1.83 and 1.87 Å; nearest metal Zn at 2.93 Å", "moved_from_there_Å": 0.14, "initial-state_shift_in_r²SCAN_eV": 0.0, "of_which_the_change_from_the_perfect_film_eV": 0.19, "shift_with_the_hole_eV": {"r²SCAN": -0.17, "LAK": -0.15, "HSE06": -0.18}}], "other_atoms_within_4_Å": {"columns": "the atom (and its neighbours), its distance from the defect in Å, its initial-state shift in r²SCAN, and the change in that from the perfect film, in eV", "rows": ["Zn 70 (4 O and 1 H, was 5 O) 1.92 0.54 0.35", "O 127 (GaZn3) 2.44 0.46 0.40", "Ga 21 (4 O) 2.52 0.23 -0.11", "O 150 (Ga2Zn, was Ga3Zn) 2.61 -0.19 -0.61", "O 93 (Ga2Zn2) 2.74 -0.01 0.01", "O 85 (Ga2Zn) 2.78 -0.10 0.00", "O 125 (Ga3) 2.82 -0.03 -0.13", "O 72 (Ga2Zn) 2.87 -0.36 -0.01", "Zn 52 (4 O, was 5 O) 2.87 0.07 0.20", "O 130 (Ga2Zn) 2.88 -0.03 -0.06", "O 136 (Ga3Zn) 2.91 0.10 -0.15", "Ga 46 (4 O) 3.08 -0.24 -0.04", "O 117 (Ga2Zn) 3.09 0.34 0.40", "Ga 44 (5 O) 3.30 -0.06 -0.16", "Zn 57 (4 O) 3.41 0.08 0.01", "Ga 42 (4 O) 3.55 0.24 0.03", "O 116 (Ga2Zn) 3.64 0.22 -0.29", "O 157 (Ga2Zn2) 3.86 -0.64 -0.26", "O 110 (Ga2Zn) 3.87 -0.67 -0.30", "Zn 60 (4 O) 3.97 0.18 -0.08"]}, "initial-state_shifts_in_r²SCAN_of_the_cell's_95_O": {"mean_change_from_the_perfect_film_of_the_13_within_4_Å_eV": -0.02, "greatest_eV": {"here": 0.83, "at_the_same_sites_in_the_perfect_film": 0.9}, "number_over_+0.8_eV": {"here": 3, "at_the_same_sites_in_the_perfect_film": 1}}, "rough_addition_to_the_shifts_beside_the_defect_if_it_were_alone,_with_no_background_or_free_carriers,_as_a_point_charge_in_the_film's_calculated_static_permittivity_eV": 0.25, "mean_seconds_for_one_hole_on_16_vCPUs,_with_the_last_two_starting_from_r²SCAN's_orbitals": {"the start in PBEsol": 207, "r²SCAN": 249, "LAK": 272, "HSE06": 2390}, "run_times": ["r²SCAN ground state, with core levels and field gradients, in VASP, 2 runs (168 atoms): 647 to 681 s each on 16 vCPUs (AMD EPYC).", "single points with a core hole in r²SCAN, then LAK, then HSE06, in VASP, 2 runs (168 atoms): 2,690 to 3,549 s each on 16 vCPUs (AMD EPYC).", "LAK ground state, with core levels and field gradients, in VASP (168 atoms): 843 s on 16 vCPUs (AMD EPYC).", "HSE06 ground state, with core levels and field gradients, in VASP (168 atoms): 3,966 s on 16 vCPUs (AMD EPYC)."]}